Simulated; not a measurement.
{"formula": "LaGaO3", "space_group": "Pnma", "property": "how the gap and the moments change with volume and pressure", "method": {"name": "a calculation under pressure, starting from the crystal as relaxed in RPBE", "program": "our DFT code", "run_in": "RPBE", "as_run": ["Our DFT code calculated the response to pressure, in RPBE."], "in_general": "The crystal is held at 2% less and more volume, or 1% if its gap is narrow, with its shape and atoms relaxed, in the ground state's own method and magnetic order. The gap is that method's own, and not a hybrid's. No slope counts where the two sides differ widely, as when another band edge or spin state takes over. Our DFT code or VASP gives each cell's forces, stress, moments and levels. Our DFT code relaxes the atoms, and our own scripts do so for VASP, whose stress they correct for its cutoff. They also choose the cells and take differences."}, "notes": ["Our DFT code calculated the response to pressure, in RPBE."], "values": {"gap's_slope_with_the_logarithm_of_the_volume_in_eV": -9.39, "gap's_slope_with_pressure_in_meV_per_GPa": 67.1, "least_direct_gap's_slope_with_the_logarithm_of_the_volume_in_eV": -9.53, "growth_of_the_moments_for_1%_more_volume_in_%": null, "bulk_modulus_under_hydrostatic_pressure_in_GPa": 140}, "structure": {"cell": {"a": 5.653, "b": 7.955, "c": 5.599}, "sites": [["La", "4c", 0.0369, 0.25, 0.4913], ["Ga", "4a", 0, 0, 0], ["O", "4c", -0.0179, 0.25, 0.9209], ["O", "8d", 0.2131, 0.5426, 0.7145]], "relaxed_in": "RPBE", "starting_structure": "a measured one from the Crystallography Open Database"}, "notes_on_the_results": {"notes": ["Under pressure: with 2% less and more volume (steps of 0.02 in ln V), and the shape and atoms relaxed, the pressure changes by +2.93 and −2.66 GPa, which is a bulk modulus of 140 GPa. Each 1% of volume changes a by 0.44%, b by 0.33% and c by 0.23%.", "The RPBE gap changes by +192 meV when squeezed and by −184 meV when stretched, so dE/d ln V is −9.39 eV and dE/dP is 67.1 meV per GPa.", "The least direct gap changes by +194 meV when squeezed and by −187 meV when stretched, so its dE/d ln V is −9.53 eV and its dE/dP is 68.1 meV per GPa."]}, "run_times": {"this_calculation": ["Our DFT code, RPBE relaxation in a fixed cell, 6 runs (20 atoms, 150 k-points): from 6 s (2 steps) to 29 s (3 steps) on 16 vCPUs, summing to 1.8 min.", "Our DFT code, RPBE single point with band energies, 3 runs (20 atoms, 36 k-points): from 11 s (bands at 48 k-points) to 12 s (bands at 61 k-points) on 4 vCPUs (AMD EPYC), summing to 34 s.", "Together these used 30 vCPU-minutes."]}}